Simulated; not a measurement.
{"formula": "CoGaTeO6", "space_group": "P4_2nm", "property": "band gap", "method": {"name": "HSE06, without phonons or spin–orbit coupling, but for the values that name the coupling", "program": "dft", "known_error": "In our tests on eight compounds of Cr, Fe, Co or Ni without moments, HSE06's gap was always wider than the measured one, by 0.5 to 2.3 eV, about as much as it lay above plain r²SCAN's."}, "notes": ["If this gap lies between the filled and the empty d levels of Co, HSE06 may overstate it, since in pyrite it sets such levels over 1 eV farther apart than GW does (Zhang and Jiang, 2021, Front. Chem. 9, 747972)."], "structure": {"cell": {"a": 4.493, "c": 8.894}, "sites": [["Co", "2a", 0, 0, 0], ["Ga", "2a", 0, 0, 0.3315], ["Te", "2a", 0, 0, 0.6656], ["O", "4c", 0.1907, 0.1907, 0.8341], ["O", "4c", 0.1948, 0.1948, 0.1637], ["O", "4c", 0.1977, 0.1977, 0.5017]], "relaxed_in": "r²SCAN+U (U = 2.3 eV on Co)", "starting_structure": "a guess, made by putting other elements into another crystal's structure, and relaxing or resizing it with learned potentials"}, "values": {"band_gap_eV": 3.29, "gap_type": "direct", "valence_top_at": "A", "conduction_bottom_at": "A", "least_direct_gap_eV": 3.29, "band_gap_with_spin_orbit_eV": 3.29}, "ground_state": {"method": "r²SCAN+U", "program": "dft", "energy_above_hull_meV_per_atom": 1, "band_gap_eV": 1.97, "band_gap_with_spin_orbit_eV": 1.98, "magnetic_order": "none"}, "notes_on_the_results": {"notes": ["Spin–orbit coupling doesn't change the gap in r²SCAN on this structure, and so is taken not to change HSE06's."]}, "run_times": {"this_property": ["HSE06 single point with band energies (18 atoms, 75 k-points, bands at 5 k-points): 33 s on 16 vCPUs (AMD EPYC).", "r²SCAN single point, 2 runs (18 atoms): 10 s (75 k-points) and 20 s (216 k-points) on 4 vCPUs (AMD EPYC).", "r²SCAN single point with band energies, 2 runs (18 atoms, 75 k-points): 21 s (bands at 3 k-points) and 26 s (bands at 59 k-points) on 4 vCPUs (AMD EPYC).", "r²SCAN+SOC single point with band energies (18 atoms, 75 k-points, with a search for the band edges over many further k-points): 46 s on 16 vCPUs (AMD EPYC).", "Together these used 26 vCPU-minutes.", "Of these, the runs added for a hybrid functional (methods run: HSE06) used 8.8 vCPU-minutes.", "Of these, the runs added for a study of the band edges with spin–orbit coupling (methods run: r²SCAN, r²SCAN+SOC) used 17 vCPU-minutes.", "A calculation may also rest on runs that weren't added for it."]}}